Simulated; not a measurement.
{"film": "Mo2N", "face": "β-Mo₂N(001)", "precursor": "Mo(N(CH3)2)4", "co_reactants": ["(CH3)2NNH2"], "about": "A calculated cycle of thermal atomic layer deposition (ALD), in growth on one face of the film itself, so it says nothing of nucleation on another material. Its values are calculated, and use a measurement only where they say so. The precursor and the process may never have been tried, and volatility wasn't calculated. * marks an adsorbed species, (g) a gas and (s) a solid. Formulas show which atoms are joined, and no multiple bonds.", "caveat": "In rev-vdW-DF2's tests of this slab with Cl, CO and an adatom, a finer k-mesh than the energies' moved an energy of adsorption by up to 0.03 eV (1.3%), a wider cell (where the site was the same) by 0.01 eV (0.4%), and more held layers by 0.01 eV (0.6%), where the percentages are of those energies' mean size. In rev-vdW-DF2 3.5% of the bulk crystal's phonon modes are imaginary, down to 125i cm⁻¹, so it may distort, though this slab didn't. By that functional's static energies this ending would take up more N wherever the film is stable, so a lone fragment here binds to a face that would probably be partly covered. Vibrations are taken on a rigid slab, so by the reduced mass the stretch of a bond to one of its N, other than H's, can be a quarter or more too low. The film is taken to be this form of the crystal, though it may grow in another, or be amorphous.", "series": ["Thermal ALD on β-Mo₂N(001) with (CH3)2NNH2, in which the metal's precursor changes", "Thermal ALD on β-Mo₂N(001) from Mo(N(CH3)2)4, in which the co-reactant changes", "Thermal ALD from Mo(N(CH3)2)4 and (CH3)2NNH2, in which the film or its face changes"], "conditions": "Mo(N(CH3)2)4 at 10 Pa for 2 s, then (CH3)2NNH2 at 100 Pa for 10 s, each followed by 5 s in vacuum.", "method": {"slab": "The slab was cut from the crystal at rev-vdW-DF2's lattice (a = 4.244, c = 7.987 Å), and is 10.3 Å thick, with its lowest 67% of atoms held and Mo and N outermost. In rev-vdW-DF2 it had the lowest surface energy of 12 endings with the film's own formula, of 8 low-index faces that aren't polar, each in its smallest cell.", "dft": "Plane-wave PAW DFT in our DFT code. Each adsorbed fragment and each step was calculated alone on a slab about 11 to 14 Å wide. Learned potentials proposed poses and paths, and rev-vdW-DF2 gave the structures and the adsorbates' harmonic vibrations. r²SCAN+rVV10, optB88-vdW and RPBE are single points on those. optB88-vdW is close kin to rev-vdW-DF2, so their agreement shows little. RPBE has no dispersion, and can leave a molecule unbound on those structures, which acts as a false barrier to its landing, so its kinetics means little for bulky precursors.", "network": "The steps were listed by rule: the loss of each ligand, the scissions of small fragments, chosen transfers of H and of ligands, and the ways to volatile products. A step outside that list may be faster. A metal complex or silane that any of our cycles doses is taken only in the pose in which it lands, even where a step makes it on the face. Some have a form that is lower by 0.2 to about 2 eV, so such a step can be far too slow. A larger ligand breaks down only by the one or two routes that a rough search with the learned potential PET-MAD found easiest, and takes H in one order. That choice matters: for one Ru precursor, adding other cycles' carbon fragments cut the growth 7 to 600 times, and the precursor's own deposition thousands of times. On a nitride the metal can also take one NH3, or a fragment of it, which may have fewer H as ligands leave. It keeps that while its other ligands leave in one assumed order. The metal and its N then join a nitride as at a kink, bare or with one adsorbed O, or in the further run with one halogen, and nitrides can grow in every run. No N bridges two adsorbed metal atoms, and the slab's own N can be bonded to, but leaves only by way of the solid. An amine or a hydrazine gives the metal N only by breaking on the face. For crowding, species with only N, H and the metal count as a co-reactant's, whichever reactant brought their N.", "rates": "Harmonic transition-state theory, on the adsorbates' own modes less a saddle's lowest, with those under 50 cm⁻¹ raised to that, and ideal gases with their full entropy. There's no tunnelling, and equivalent paths count once. Diffusion and a molecule's landing in its adsorbed state are assumed to have no barrier. An atom joins or leaves a solid, with no barrier, as a bare adatom. On a flat face a lone one usually lies well above the solid, so the last ligand may leave more easily at a real step or island. A metal atom can also do so with one of the face's O, as at a kink, and in a further run with one halogen. Either can give etching, which may or may not be real. Where DFT's layers of a compound film's own elements, or of Al or Zn, gather into islands, atoms also pass straight between those and the solids, which can speed etching as well as growth, though a step's values are a lone adatom's. Other atoms first have to leave theirs.", "simulation": "Our own mean-field rate equations, with 15 sites a nm² and nothing fitted to measurements, ran from the clean face for up to 100 cycles. Residues can go on building up for thousands, so even a growth that isn't marked as still changing may later fall, or stop. By-products never return, one with a metal, Si or B but no C or H leaves no faster than its vapour pressure in that functional allows (where it isn't also a reactant, and the calculated solids and 100 Pa of O2 can make it up; RPBE's is often many powers of ten above the others', and can give false etching), and the face keeps its structure. In a cycle, residues stay on top and block the face, and a solid that their chemical potentials favour is only noted. The precursor was also run by itself, on the steps that all its cycles on this face share, and once more with its metal's carbides, nitrides, oxides and phosphides free to grow and one atomic layer of the film within reach. Any carbon of its own can also become graphite, with no barrier, in a third such run, and in no other. In those three its own O, and its N except on a nitride, are crowded as its other fragments are. No other solid has a surface of its own, so the model can miss the growth of an oxide that ends a real window. The cycles ended sooner only where they repeated exactly, or were very slow to integrate. Any others are marked as still changing if their deposit varied by over 5% plus 0.005 atoms a nm² in the last 30, unless they swing. A swing's mean can depend on the time steps. The metal and each calculated compound of the film's two elements can grow, with no barrier to nucleation or to mixing, though a bare metal atom reaches a compound only through its pure solid, and one atomic layer of the earlier film can react in each cycle, or in the whole of a reactant's run by itself. Many windows rest on that depth. Bare foreign adatoms that are under 1e-20 a site name no solid, unless the face also holds islands of them, or bare carbon chains.", "crowding": "A fragment's binding weakens as in DFT's layers of it, or of one with the same two or more atoms other than H, and steeply beyond the densest, which a small cell can make too sharp for a large ligand. Any other, and NH3, is raised by the layer's spreading pressure times its van der Waals footprint, and if it's volatile by at most its binding. Any attraction in DFT's layers is left out, unless single atoms gather into islands. A gas with a calculated vapour pressure counts as volatile above 1e-4 Pa, a sharp switch that can itself start or stop the growth. Only this cycle's own layers lend their curves, so another cycle on this face may crowd the same fragment differently. A molecule that may lie on top of the layer takes almost no room, so one that evaporates slowly can pile up past a layer. A metal complex's saddle is raised as its reactants are, and any other by the mean of its two sides. There are no hydrogen bonds between unlike species, so NH3 and H2O are hindered too much. In 5678 of our rev-vdW-DF2 calculations of a fragment or a saddle in a layer of another, made after this rule was chosen, the mean rise was 0.52 eV, and 0.80 eV by this rule, whose mean error was 0.50 eV (77% of the rises' mean size). 40% of those layers were of O, CO, Cl or F, and 75% on pure metals. A full layer can jam, since a step's products need their whole size in it, which can give a false lack of growth. Growth can be very sensitive to those sizes: making one residue 7% smaller cut one cycle's a hundredfold, and giving fragments that differ only in H their own sizes, in place of one, moved some onsets by over 200 K, in several functionals alike. The model also assumes that H crowds only H, that bare metal atoms crowd only each other, that a co-reactant's own O, N, halogen, Si, B, Al or Zn species crowd only each other (but for O beside a halide or oxide precursor), and that all the rest crowd each other. In DFT's layers those groups do crowd each other. The assumption stands in for a real layer's defects and for reactions on top of it, so the groups' amounts can add up to more than a real face holds. One further run has a single group. Where a layer was calculated in two cells, and its lone fragment binds more strongly in the wider one than in the narrower, that gain is left out, as is any smaller repulsion."}, "checks_against_measurements": ["This model missed our pass mark against published processes (70% of each outcome right, and temperatures within 50 K, better than guessing their median and 75% in order). So did an earlier version, whose cases guided its changes. It ran at its own doses, on flat faces, and is fitted to no case, but wasn't built blind to any. Growth counted, self-limited or not, at any temperature that the paper tried, unless one foreign solid stayed favoured. The figures are rev-vdW-DF2's. Its new cases are too few for a pass. Of 6 processes that grew the metal, it grew it in 3, but all of those are just old cases with one more dose. In 6 that grew an oxide or a nitride, it grew no metal, but nothing else either. For 7 precursors, its temperatures of decomposition were a mean 219 K from the published ones (42% of the absolute temperature; +162 K with its sign), or 120 K (23%; +40 K) if their carbon can become graphite, against 85 K for guessing their median. Many of the published ones are only upper bounds, and one is disputed. On the old cases, which are no test of the changes, it grew the metal in 19 of the 24 that did (RPBE in 4, and rev-vdW-DF2 in 2 if every adsorbate crowds every other), and wrongly in 3 of the 11 that didn't. It was off by 78 K (16%; +58 K) in 18 lowest reported temperatures of growth, against 47 K for guessing, and by 267 K (50%; +255 K) in 8 of decomposition, or 126 K (24%; +37 K) with graphite, against 86 K. Temperatures outside 50 to 650 °C count as those ends, and without graphite 9 of the 15 precursors didn't decompose below 650 °C. Most of the processes that grew the metal burn the ligands of Ru, Rh or Ir, and none confirms the model's growth from a chloride, or of a silicide or an aluminide.", "The model also missed our pass mark on published processes for Co, Cu, Ni, Pt, W and four nitrides, with no silicide or aluminide among them. They were listed beforehand, but the model was then changed after runs on closely related cycles, and a few weren't calculated. In rev-vdW-DF2 it grew the metal in 13 of 15 that did (7 if every adsorbate crowds every other, and 4 in RPBE), though two of those were only a Cu precursor's own decomposition. The count stayed at 13 until more of nitrogen's steps were added, which made it 14, but that came after these results had been seen, so the gain is no test. It grew the metal in just 2 of 12 more that had been set aside as poorer tests. It grew a conducting nitride in 2 of 10 that did, and only from 450 °C. Of 28 that gave an oxide, another nitride or nothing, it wrongly grew the conductor in 11 (4 with that crowding), and nothing in 14. With O₂ or O₃ as the only co-reactant, all 12 processes of Co, Cu, Ni and W really gave oxides, but it gave the metal in 7. It was off by a mean 122 K (23% of the absolute temperature; +89 K with its sign) in 11 lowest reported temperatures of growth, most of all on the nitrides, against 79 K for guessing their median. In 11 temperatures of decomposition, many only bounds and none on Cu or Ni, it was off by 264 K (51%; +264 K), or 135 K (26%; +84 K) with graphite, against 66 K. Those figures count as 650 °C the 2 that didn't grow below that, and the 7 that didn't decompose (1 with graphite).", "Against the tabulated enthalpies of 26 whole reactions of 12 precursors (halides, carbonyls and RuO₄), for each molecule of precursor, the mean absolute error was 1.57 eV (47% of the mean size) in rev-vdW-DF2, 1.59 (47%) in r²SCAN+rVV10, 1.94 (57%) in optB88-vdW and 1.76 (52%) in RPBE. Every one was too far uphill in every method, so the methods' spread doesn't show this error. VASP repeated three of them in all but RPBE, and was a further 0.05 to 0.36 eV uphill (2% to 13% of the error). In rev-vdW-DF2, 93 differences between them of over 0.3 eV (5.1 on average) were 15% off, and 95% had the right sign. So rev-vdW-DF2 missed our pass mark (0.5 eV and 15%). For 3 that burn two precursors' ligands, the mean absolute error was 5.53 eV (8.9% of the mean size) in rev-vdW-DF2, 4.46 (7.1%) in r²SCAN+rVV10, 5.67 (9.1%) in optB88-vdW and 4.88 (7.8%) in RPBE. So rev-vdW-DF2 missed our pass mark (the same).", "Against 15 barriers of small molecules on Ru, Rh, Ir and NiAl, derived from measurements (three are those of functionals that match molecular beams, one of them RPBE), the mean absolute error was 0.41 eV (46% of the mean size) in rev-vdW-DF2, 0.50 (55%) in r²SCAN+rVV10, 0.35 (39%) in optB88-vdW and 0.16 (18%) in RPBE. On average rev-vdW-DF2 put the 7 from the gas 0.56 eV (77%) too low, the 5 splittings on the surface 0.29 eV (31%) too low and the 3 recombinations 0.28 eV (22%) too high. In rev-vdW-DF2, 29 differences between them of over 0.2 eV (0.87 on average) were 58% off, and 86% had the right sign. So rev-vdW-DF2 missed our pass mark (0.2 eV and 25%, with differences under 50% off and 85% right in sign). RPBE met it. Trends between faces are barely tested. No measured case had a halogen, a precursor or a large ligand, or was on Mo or a silicide.", "Against 9 binding energies of H, O and small molecules on Ru, Rh and Ir, derived from measurements, the mean absolute error was 0.33 eV (29% of the mean size) in rev-vdW-DF2, 0.49 (43%) in r²SCAN+rVV10, 0.33 (29%) in optB88-vdW and 0.29 (25%) in RPBE. In rev-vdW-DF2, all of them were too strong. RPBE's error is mostly that of NH₃ and two alkanes, which it binds too weakly or not at all. In rev-vdW-DF2, 7 differences between them of over 0.2 eV (0.61 on average) were 25% off, and 100% had the right sign. So rev-vdW-DF2 missed our pass mark (0.2 eV and 25%, with differences under 50% off and 85% right in sign). Trends between faces are barely tested. No measured case had a halogen, a precursor or a large ligand, or was on Mo or a compound."], "this_network": {"fragments": 88, "steps": {"with a saddle": 172, "with no saddle on their lowest proposed path": 2, "with an estimated top": 8}, "layers": 13}, "how_steps_are_given": "Each functional's list is the reaction energy and the barrier (electronic, in eV), and log10 of the rate constant per second at 200, 300 and 400 °C. All are for the bare face, and count from reactants that lie apart, so crowding changes them. A rate is the constant times each reactant's coverage, and a landing's is for one site at its dose's pressure. The bonds and the prefactor are rev-vdW-DF2's, and the prefactor goes with the electronic barrier at 300 °C. The lists of fastest steps rank only scissions, chosen transfers and desorption, and not additions or most other reverse steps, which may be faster.", "cycle": {"simulation": "rev-vdW-DF2's at 400 °C", "outcome": "no growth of Mo2N, with solid C favoured", "route": "A closed route for one unit of film, which doesn't run at any useful rate. It's pieced together from the commonest steps in any of that simulation's cycles, with a preference for taking up a co-reactant and for ordinary by-products.", "net": {"reaction": "2 Mo(N(CH3)2)4(g) + 4/7 (CH3)2NNH2(g) → Mo2N(s) + 59/14 HN(CH3)2(g) + 55/14 HCN(g) + 67/14 CH4(g)", "electronic energy, and free energy at 200, 300 and 400 °C with each gas at 1 bar, in eV": {"rev-vdW-DF2": [-0.05, -8.11, -9.64, -11.15], "r²SCAN+rVV10": [0.25, -7.81, -9.34, -10.85], "optB88-vdW": [0.14, -7.92, -9.45, -10.96], "RPBE": [-1.93, -9.99, -11.52, -13.03]}, "agreement": "The functionals agree on the sign at 300 °C, where they differ by up to 2.18 eV, or 22% of its mean size."}, "doses": [{"dose": "Mo(N(CH3)2)4", "sum": "2 Mo(N(CH3)2)4(g) + 4/7 N* → Mo2N(s) + 59/14 HN(CH3)2(g) + 47/14 HCN(g) + 53/14 CH4(g) + 3/7 C*", "steps": [{"step": "Mo(N(CH3)2)4(g) → Mo(N(CH3)2)4*", "times": "2", "rev-vdW-DF2": [-4.03, 0.0, 3.7, 3.6, 3.6], "r²SCAN+rVV10": [-4.87, 0.0, 3.7, 3.6, 3.6], "optB88-vdW": [-4.11, 0.0, 3.7, 3.6, 3.6], "RPBE": [-0.47, 0.0, -1.6, -2.3, -2.8]}, {"step": "Mo(N(CH3)2)4* → Mo(N(CH3)2)3* + N(CH3)2*", "times": "2", "rev-vdW-DF2": [-1.5, 0.15, 11.6, 11.8, 12.0], "r²SCAN+rVV10": [-1.14, 0.11, 12.0, 12.2, 12.3], "optB88-vdW": [-1.52, 0.14, 11.7, 11.9, 12.1], "RPBE": [-1.81, 0.14, 11.7, 11.9, 12.1], "bonds_at_the_saddle": "Mo–N 2.69 Å", "log10_prefactor": 13.1}, {"step": "Mo(N(CH3)2)3* → Mo(N(CH3)2)2* + N(CH3)2*", "times": "2", "rev-vdW-DF2": [0.08, 0.88, 4.4, 6.0, 7.1], "r²SCAN+rVV10": [0.04, 0.9, 4.3, 5.9, 7.0], "optB88-vdW": [0.09, 0.88, 4.4, 6.0, 7.1], "RPBE": [0.38, 0.87, 4.6, 6.1, 7.2], "bonds_at_the_saddle": "Mo–N 3.17 Å", "log10_prefactor": 13.7}, {"step": "Mo(N(CH3)2)2* → Mo(CH3NCH2)(N(CH3)2)* + H*", "times": "2", "rev-vdW-DF2": [-0.33, 0.62, 8.0, 8.9, 9.6], "r²SCAN+rVV10": [-0.27, 0.7, 7.1, 8.2, 8.9], "optB88-vdW": [-0.18, 0.73, 6.8, 7.9, 8.7], "RPBE": [-0.21, 0.67, 7.5, 8.5, 9.2], "bonds_at_the_saddle": "C–H 1.52 Å", "log10_prefactor": 14.3}, {"step": "Mo(CH3NCH2)(N(CH3)2)* → Mo(N(CH3)2)* + CH3NCH2*", "times": "2", "rev-vdW-DF2": [0.6, 1.31, -0.4, 2.0, 3.7], "r²SCAN+rVV10": [0.68, 1.31, -0.4, 2.0, 3.7], "optB88-vdW": [0.63, 1.3, -0.3, 2.1, 3.8], "RPBE": [0.75, 1.4, -1.3, 1.3, 3.1], "bonds_at_the_saddle": "Mo–N 3.27 Å", "log10_prefactor": 13.5}, {"step": "Mo(N(CH3)2)* → Mo* + N(CH3)2*", "times": "3/14", "rev-vdW-DF2": [0.54, 0.8, 5.0, 6.4, 7.4], "r²SCAN+rVV10": [0.64, 0.8, 5.1, 6.4, 7.4], "optB88-vdW": [0.55, 0.84, 4.6, 6.0, 7.1], "RPBE": [0.64, 0.93, 3.7, 5.3, 6.4], "bonds_at_the_saddle": "Mo–N 2.93 Å", "log10_prefactor": 13.4}, {"step": "Mo(N(CH3)2)* → Mo(CH3NCH2)* + H*", "times": "25/14", "rev-vdW-DF2": [-0.11, 0.87, 6.2, 7.6, 8.6], "r²SCAN+rVV10": [-0.18, 0.89, 6.0, 7.4, 8.4], "optB88-vdW": [0.06, 0.96, 5.3, 6.8, 7.9], "RPBE": [0.14, 0.54, 9.7, 10.5, 11.0], "bonds_at_the_saddle": "C–H 1.57 Å", "log10_prefactor": 15.3}, {"step": "Mo(CH3NCH2)* → Mo* + CH3NCH2*", "times": "25/14", "rev-vdW-DF2": [-0.02, 0.7, 6.4, 7.7, 8.6], "r²SCAN+rVV10": [0.23, 0.86, 4.7, 6.3, 7.4], "optB88-vdW": [-0.02, 0.63, 7.1, 8.3, 9.1], "RPBE": [0.14, 0.67, 6.7, 7.9, 8.8], "bonds_at_the_saddle": "Mo–N 2.91 Å", "log10_prefactor": 13.9}, {"step": "CH3NCH2* → CH3NCH* + H*", "times": "53/14", "rev-vdW-DF2": [-0.07, 0.37, 10.1, 10.6, 11.0], "r²SCAN+rVV10": [-0.01, 0.39, 9.8, 10.4, 10.8], "optB88-vdW": [-0.01, 0.38, 9.9, 10.5, 10.9], "RPBE": [0.0, 0.38, 9.9, 10.5, 10.9], "bonds_at_the_saddle": "C–H 1.74 Å", "log10_prefactor": 13.9}, {"step": "CH3NCH* → CH3NC* + H*", "times": "53/14", "rev-vdW-DF2": [0.0, 0.5, 9.0, 9.7, 10.3], "r²SCAN+rVV10": [0.07, 0.52, 8.8, 9.6, 10.2], "optB88-vdW": [0.11, 0.57, 8.2, 9.1, 9.8], "RPBE": [0.01, 0.49, 9.1, 9.8, 10.4], "bonds_at_the_saddle": "C–H 1.54 Å", "log10_prefactor": 14.2}, {"step": "N(CH3)2* + H* → HN(CH3)2*", "times": "59/14", "rev-vdW-DF2": [0.06, 1.08, 2.1, 4.1, 5.5], "r²SCAN+rVV10": [0.07, 1.15, 1.3, 3.4, 4.9], "optB88-vdW": [0.0, 1.08, 2.1, 4.1, 5.5], "RPBE": [-0.18, 1.02, 2.7, 4.6, 5.9], "bonds_at_the_saddle": "N–H 1.54 Å", "log10_prefactor": 13.6}, {"step": "HN(CH3)2* → HN(CH3)2(g)", "times": "59/14", "rev-vdW-DF2": [1.51, 1.51, 2.1, 4.6, 6.4], "r²SCAN+rVV10": [1.63, 1.63, 0.8, 3.6, 5.5], "optB88-vdW": [1.57, 1.57, 1.5, 4.1, 6.0], "RPBE": [0.55, 0.55, 12.2, 13.0, 13.1], "log10_prefactor": 17.9}, {"step": "CH3NC* → CN* + CH3*", "times": "53/14", "rev-vdW-DF2": [-0.23, 1.33, -0.1, 2.2, 3.9], "r²SCAN+rVV10": [-0.41, 1.33, -0.1, 2.2, 3.9], "optB88-vdW": [-0.26, 1.29, 0.3, 2.5, 4.1], "RPBE": [-0.08, 1.48, -1.6, 0.9, 2.8], "bonds_at_the_saddle": "N–C 1.95 Å", "log10_prefactor": 13.9}, {"step": "CN* + H* → HCN*", "times": "47/14", "rev-vdW-DF2": [0.22, 0.49, 7.1, 8.1, 8.7], "r²SCAN+rVV10": [0.22, 0.46, 7.4, 8.3, 9.0], "optB88-vdW": [0.14, 0.46, 7.4, 8.3, 9.0], "RPBE": [0.16, 0.44, 7.6, 8.5, 9.1], "bonds_at_the_saddle": "C–H 1.55 Å", "log10_prefactor": 12.4}, {"step": "HCN* → HCN(g)", "times": "47/14", "rev-vdW-DF2": [2.39, 2.39, -8.5, -4.1, -1.0], "r²SCAN+rVV10": [2.56, 2.56, -10.2, -5.5, -2.2], "optB88-vdW": [2.3, 2.3, -7.4, -3.2, -0.3], "RPBE": [1.51, 1.51, 0.9, 3.7, 5.6], "log10_prefactor": 17.0}, {"step": "CN* → C* + N*", "times": "3/7", "rev-vdW-DF2": [-0.98, 1.95, -7.4, -3.8, -1.3], "r²SCAN+rVV10": [-0.88, 2.0, -7.9, -4.2, -1.6], "optB88-vdW": [-0.94, 1.92, -7.0, -3.5, -1.0], "RPBE": [-0.84, 1.89, -6.7, -3.2, -0.8], "bonds_at_the_saddle": "C–N 1.86 Å", "log10_prefactor": 13.4}, {"step": "CH3* + H* → CH4*", "times": "53/14", "rev-vdW-DF2": [0.08, 0.82, 3.8, 5.5, 6.7], "r²SCAN+rVV10": [0.05, 0.86, 3.4, 5.2, 6.4], "optB88-vdW": [-0.02, 0.79, 4.2, 5.8, 6.9], "RPBE": [-0.25, 0.66, 5.6, 7.0, 7.9], "bonds_at_the_saddle": "C–H 1.53 Å", "log10_prefactor": 12.7}, {"step": "CH4* → CH4(g)", "times": "53/14", "rev-vdW-DF2": [0.21, 0.21, 11.5, 11.8, 11.9], "r²SCAN+rVV10": [0.29, 0.29, 10.6, 11.0, 11.2], "optB88-vdW": [0.24, 0.24, 11.3, 11.5, 11.7], "RPBE": [-0.19, 0.0, 13.0, 13.1, 13.1], "log10_prefactor": 13.6}, {"step": "Mo* → Mo(s)", "times": "2", "reaction_energy_eV": {"rev-vdW-DF2": -2.04, "r²SCAN+rVV10": -2.27, "optB88-vdW": -1.96, "RPBE": -2.14}}, {"step": "2 Mo(s) + N* → Mo2N(s)", "reaction_energy_eV": {"rev-vdW-DF2": 0.17, "r²SCAN+rVV10": 0.2, "optB88-vdW": 0.15, "RPBE": 0.36}}]}, {"dose": "(CH3)2NNH2", "sum": "4/7 (CH3)2NNH2(g) + 3/7 C* → 4/7 HCN(g) + CH4(g) + 4/7 N*", "steps": [{"step": "(CH3)2NNH2(g) → (CH3)2NNH2*", "times": "4/7", "rev-vdW-DF2": [-1.85, 0.0, 5.0, 5.0, 4.9], "r²SCAN+rVV10": [-2.02, 0.0, 5.0, 5.0, 4.9], "optB88-vdW": [-1.9, 0.0, 5.0, 5.0, 4.9], "RPBE": [-0.53, 0.0, 4.7, 4.0, 3.5]}, {"step": "(CH3)2NNH2* → N(CH3)2* + NH2*", "times": "4/7", "rev-vdW-DF2": [-1.8, 0.19, 11.6, 11.9, 12.1], "r²SCAN+rVV10": [-1.93, 0.26, 10.9, 11.3, 11.6], "optB88-vdW": [-1.86, 0.17, 11.9, 12.1, 12.3], "RPBE": [-1.76, 0.2, 11.5, 11.8, 12.0], "bonds_at_the_saddle": "N–N 1.78 Å", "log10_prefactor": 13.6}, {"step": "N(CH3)2* → CH3NCH2* + H*", "times": "4/7", "rev-vdW-DF2": [-0.66, 0.49, 8.9, 9.6, 10.0], "r²SCAN+rVV10": [-0.59, 0.54, 8.4, 9.1, 9.7], "optB88-vdW": [-0.51, 0.58, 8.0, 8.8, 9.3], "RPBE": [-0.36, 0.7, 6.7, 7.7, 8.4], "bonds_at_the_saddle": "C–H 1.48 Å", "log10_prefactor": 13.9}, {"step": "CH3NCH2* → CH3NCH* + H*", "times": "4/7", "values": "as above"}, {"step": "CH3NCH* → CH3NC* + H*", "times": "4/7", "values": "as above"}, {"step": "CH3NC* → CN* + CH3*", "times": "4/7", "values": "as above"}, {"step": "NH2* → NH* + H*", "times": "4/7", "rev-vdW-DF2": [-0.28, 1.1, 2.9, 4.7, 6.0], "r²SCAN+rVV10": [-0.14, 1.23, 1.5, 3.5, 5.0], "optB88-vdW": [-0.21, 1.15, 2.4, 4.3, 5.6], "RPBE": [-0.09, 1.25, 1.4, 3.4, 4.9], "bonds_at_the_saddle": "N–H 1.34 Å", "log10_prefactor": 14.4}, {"step": "NH* → H* + N*", "times": "4/7", "rev-vdW-DF2": [-0.07, 1.09, 2.9, 4.7, 6.0], "r²SCAN+rVV10": [-0.04, 1.09, 2.9, 4.7, 5.9], "optB88-vdW": [-0.01, 1.12, 2.5, 4.4, 5.7], "RPBE": [0.01, 1.11, 2.6, 4.5, 5.8], "bonds_at_the_saddle": "N–H 1.45 Å", "log10_prefactor": 14.3}, {"step": "CN* + H* → HCN*", "times": "4/7", "values": "as above"}, {"step": "HCN* → HCN(g)", "times": "4/7", "values": "as above"}, {"step": "CH3* + H* → CH4*", "values": "as above"}, {"step": "CH4* → CH4(g)", "values": "as above"}, {"step": "2 C* → C2*", "times": "3/7", "rev-vdW-DF2": [1.55, 3.41, -23.1, -16.8, -12.4], "r²SCAN+rVV10": [1.43, 3.4, -23.0, -16.7, -12.3], "optB88-vdW": [1.42, 3.37, -22.8, -16.5, -12.1], "RPBE": [1.42, 3.27, -21.7, -15.6, -11.3], "bonds_at_the_saddle": "C–C 1.93 Å", "log10_prefactor": 13.2}, {"step": "C2* + H* → CHC*", "times": "3/7", "rev-vdW-DF2": [-0.12, 0.95, 2.8, 4.6, 5.9], "r²SCAN+rVV10": [-0.04, 0.97, 2.5, 4.4, 5.7], "optB88-vdW": [-0.14, 0.93, 3.0, 4.8, 6.0], "RPBE": [-0.23, 0.91, 3.2, 4.9, 6.1], "bonds_at_the_saddle": "C–H 1.62 Å", "log10_prefactor": 12.9}, {"step": "CHC* + H* → CH2C*", "times": "3/7", "rev-vdW-DF2": [-0.39, 0.38, 7.8, 8.7, 9.2], "r²SCAN+rVV10": [-0.47, 0.32, 8.5, 9.2, 9.7], "optB88-vdW": [-0.46, 0.34, 8.2, 9.0, 9.5], "RPBE": [-0.58, 0.32, 8.5, 9.2, 9.7], "bonds_at_the_saddle": "C–H 1.72 Å", "log10_prefactor": 12.0}, {"step": "CH2C* + H* → CH3C*", "times": "3/7", "rev-vdW-DF2": [0.2, 0.55, 6.4, 7.6, 8.3], "r²SCAN+rVV10": [0.18, 0.55, 6.4, 7.6, 8.4], "optB88-vdW": [0.14, 0.52, 6.8, 7.9, 8.6], "RPBE": [0.11, 0.5, 7.0, 8.0, 8.7], "bonds_at_the_saddle": "C–H 1.71 Å", "log10_prefactor": 12.4}, {"step": "CH3C* → CH3* + C*", "times": "3/7", "rev-vdW-DF2": [-0.18, 0.78, 6.0, 7.4, 8.5], "r²SCAN+rVV10": [-0.21, 0.83, 5.6, 7.1, 8.1], "optB88-vdW": [-0.18, 0.79, 6.0, 7.4, 8.4], "RPBE": [-0.09, 0.77, 6.2, 7.6, 8.6], "bonds_at_the_saddle": "C–C 2.03 Å", "log10_prefactor": 14.3}]}]}, "competing_reactions": {"fastest_steps_of_each_reactant_and_ligand": {"Mo(N(CH3)2)4*": [{"step": "Mo(N(CH3)2)4* → Mo(N(CH3)2)3* + N(CH3)2*", "values": "as above"}, {"step": "Mo(N(CH3)2)4* → Mo(CH3NCH2)(N(CH3)2)3* + H*", "rev-vdW-DF2": [-0.61, 0.6, 7.4, 8.3, 9.0], "r²SCAN+rVV10": [-0.27, 0.69, 6.5, 7.6, 8.3], "optB88-vdW": [-0.44, 0.66, 6.8, 7.8, 8.5], "RPBE": [-0.24, 0.73, 6.1, 7.3, 8.1], "bonds_at_the_saddle": "C–H 1.57 Å", "log10_prefactor": 13.6}, {"step": "Mo(N(CH3)2)4* + H* → Mo(N(CH3)2)3* + HN(CH3)2*", "rev-vdW-DF2": [-1.44, 1.22, 0.7, 3.0, 4.6], "r²SCAN+rVV10": [-1.07, 1.38, -1.0, 1.6, 3.4], "optB88-vdW": [-1.51, 1.24, 0.6, 2.9, 4.5], "RPBE": [-1.99, 1.27, 0.2, 2.6, 4.2], "bonds_at_the_saddle": "Mo–N 3.78 Å, N–H 1.45 Å", "log10_prefactor": 13.7}, {"step": "Mo(N(CH3)2)4* → Mo(N(CH3)2)4(g)", "rev-vdW-DF2": [4.03, 4.03, -19.6, -12.2, -7.1], "r²SCAN+rVV10": [4.87, 4.87, -28.5, -19.6, -13.4], "optB88-vdW": [4.11, 4.11, -20.5, -13.0, -7.7], "RPBE": [0.47, 0.47, 13.0, 13.1, 13.1], "log10_prefactor": 23.2}], "(CH3)2NNH2*": [{"step": "(CH3)2NNH2* → N(CH3)2* + NH2*", "values": "as above"}, {"step": "(CH3)2NNH2* → CH3N(CH2)NH2* + H*", "rev-vdW-DF2": [-0.49, 0.63, 7.2, 8.1, 8.7], "r²SCAN+rVV10": [-0.49, 0.68, 6.7, 7.7, 8.4], "optB88-vdW": [-0.43, 0.72, 6.3, 7.3, 8.1], "RPBE": [-0.3, 0.8, 5.4, 6.6, 7.5], "bonds_at_the_saddle": "C–H 1.46 Å", "log10_prefactor": 13.7}, {"step": "(CH3)2NNH2* → (CH3)2NNH2(g)", "rev-vdW-DF2": [1.85, 1.85, -0.8, 2.4, 4.7], "r²SCAN+rVV10": [2.02, 2.02, -2.6, 0.9, 3.4], "optB88-vdW": [1.9, 1.9, -1.2, 2.1, 4.4], "RPBE": [0.53, 0.53, 13.0, 13.1, 13.1], "log10_prefactor": 18.7}], "N(CH3)2*": [{"step": "N(CH3)2* → CH3NCH2* + H*", "values": "as above"}]}, "the_precursor_alone": {"about": "One dose and purge of the precursor on the clean face at 400 °C, in rev-vdW-DF2's simulation.", "gases_given_off_less_taken_up_per_nm2": {"H2(g)": 14, "HCN(g)": 5.8, "Mo(N(CH3)2)4(g)": -1.4, "CH3NCH2(g)": 0.0073}, "left_on_each_nm2": {"C*": 5.7, "N*": 5.0, "C2*": 0.074}, "one_of_its_routes": "Mo(N(CH3)2)4(g) → Mo(s) + 4 HCN(g) + 10 H2(g) + 4 C*", "steps": [{"step": "Mo(N(CH3)2)4(g) → Mo(N(CH3)2)4*", "values": "as above"}, {"step": "Mo(N(CH3)2)4* → Mo(N(CH3)2)3* + N(CH3)2*", "values": "as above"}, {"step": "Mo(N(CH3)2)3* → Mo(N(CH3)2)2* + N(CH3)2*", "values": "as above"}, {"step": "Mo(N(CH3)2)2* → Mo(CH3NCH2)(N(CH3)2)* + H*", "values": "as above"}, {"step": "Mo(CH3NCH2)(N(CH3)2)* → Mo(N(CH3)2)* + CH3NCH2*", "values": "as above"}, {"step": "Mo(N(CH3)2)* → Mo(CH3NCH2)* + H*", "values": "as above"}, {"step": "Mo(CH3NCH2)* → Mo* + CH3NCH2*", "values": "as above"}, {"step": "N(CH3)2* → CH3NCH2* + H*", "times": "2", "values": "as above"}, {"step": "CH3NCH2* → CH3NCH* + H*", "times": "4", "values": "as above"}, {"step": "CH3NCH* → CH3NC* + H*", "times": "4", "values": "as above"}, {"step": "CH3NC* → CN* + CH3*", "times": "4", "values": "as above"}, {"step": "CH3* → CH2* + H*", "times": "4", "rev-vdW-DF2": [-0.22, 0.64, 7.4, 8.4, 9.1], "r²SCAN+rVV10": [-0.15, 0.72, 6.7, 7.8, 8.6], "optB88-vdW": [-0.08, 0.7, 6.9, 8.0, 8.7], "RPBE": [0.0, 0.76, 6.2, 7.4, 8.3], "bonds_at_the_saddle": "C–H 1.70 Å", "log10_prefactor": 14.1}, {"step": "CH2* → CH* + H*", "times": "4", "rev-vdW-DF2": [-0.59, 0.08, 12.5, 12.6, 12.6], "r²SCAN+rVV10": [-0.54, 0.08, 12.5, 12.6, 12.6], "optB88-vdW": [-0.54, 0.1, 12.3, 12.4, 12.5], "RPBE": [-0.53, 0.08, 12.5, 12.5, 12.6], "bonds_at_the_saddle": "C–H 1.48 Å", "log10_prefactor": 13.3}, {"step": "CH* → C* + H*", "times": "4", "rev-vdW-DF2": [-0.25, 0.51, 8.4, 9.2, 9.8], "r²SCAN+rVV10": [-0.2, 0.53, 8.3, 9.1, 9.7], "optB88-vdW": [-0.16, 0.57, 7.8, 8.7, 9.3], "RPBE": [-0.09, 0.61, 7.4, 8.4, 9.1], "bonds_at_the_saddle": "C–H 1.51 Å", "log10_prefactor": 13.8}, {"step": "CN* + H* → HCN*", "times": "4", "values": "as above"}, {"step": "HCN* → HCN(g)", "times": "4", "values": "as above"}, {"step": "2 H* → H2*", "times": "10", "rev-vdW-DF2": [0.37, 0.56, 6.6, 7.8, 8.6], "r²SCAN+rVV10": [0.29, 0.45, 7.8, 8.8, 9.4], "optB88-vdW": [0.26, 0.44, 7.8, 8.8, 9.4], "RPBE": [0.26, 0.42, 8.0, 8.9, 9.6], "bonds_at_the_saddle": "H–H 1.35 Å", "log10_prefactor": 12.7}, {"step": "H2* → H2(g)", "times": "10", "rev-vdW-DF2": [0.58, 0.58, 9.6, 10.5, 11.2], "r²SCAN+rVV10": [0.69, 0.69, 8.4, 9.5, 10.3], "optB88-vdW": [0.55, 0.55, 9.9, 10.7, 11.3], "RPBE": [0.33, 0.33, 12.3, 12.7, 13.0], "log10_prefactor": 15.6}, {"step": "Mo* → Mo(s)", "values": "as above"}]}, "by_thermodynamics": {"about": "Each reactant's most favourable overall reaction by itself or with the film, whatever its rate, among the calculated solids and this network's gases, by rev-vdW-DF2's free energy at 300 °C.", "Mo(N(CH3)2)4": {"reaction": "19 Mo2N(s) + Mo(N(CH3)2)4(g) → 8 Mo2C(s) + 23 MoN(s) + 12 H2(g)", "electronic energy, and free energy at 200, 300 and 400 °C with each gas at 1 bar, in eV": {"rev-vdW-DF2": [-6.73, -14.09, -15.07, -16.05], "r²SCAN+rVV10": [-6.39, -13.75, -14.73, -15.71], "optB88-vdW": [-6.58, -13.94, -14.92, -15.91], "RPBE": [-2.46, -9.83, -10.81, -11.79]}, "agreement": "The functionals agree on the sign at 300 °C, where they differ by up to 4.26 eV, or 31% of its mean size."}, "(CH3)2NNH2": {"reaction": "6 Mo2N(s) + (CH3)2NNH2(g) → 2 Mo2C(s) + 8 MoN(s) + 4 H2(g)", "electronic energy, and free energy at 200, 300 and 400 °C with each gas at 1 bar, in eV": {"rev-vdW-DF2": [-3.08, -5.1, -5.33, -5.57], "r²SCAN+rVV10": [-3.04, -5.06, -5.3, -5.54], "optB88-vdW": [-3.21, -5.23, -5.47, -5.71], "RPBE": [-1.44, -3.46, -3.69, -3.93]}, "agreement": "The functionals agree on the sign at 300 °C, where they differ by up to 1.78 eV, or 36% of its mean size."}}, "decomposition_in_the_gas": {"method": "Single points in Gaussian bases in our DFT code, on PBE0-D3(BJ) structures, for the single steps that a search with the learned potential OrbMol-v2 found likeliest. Saddles have transition-state theory's rates, and bonds that break without one a ceiling, from rejoining at every collision. The rates are for 10 Pa of the vapour in 100 Pa of N2, and are forward ones alone, so less is lost where the products rejoin. Surfaces, chains and routes of several steps aren't counted, and can be far faster. Against 5 measured rates of silanes' and aluminium alkyls' eliminations at high pressure, the rates were off by a mean factor of 18.1 in ωB97M-V, 19.8 in PBE0-D3(BJ) and 86.0 in r²SCAN-D4. As free-energy barriers, in ωB97M-V, 8 differences between them of over 0.2 eV (0.68 on average) were 29% off, and 100% had the right sign. So ωB97M-V missed our pass mark (tenfold, with differences under 50% off and 85% right in sign). No transition metal's rate was checked, nor the slowing at low pressure. These rates aren't in the simulation.", "Mo(N(CH3)2)4": {"fastest_at_400_°C": "Mo(N(CH3)2)4 → Mo(N(CH3)2)3(CH3N) + CH3", "log10 of a ceiling on the calculated channels' forward rate per second at 200, 300 and 400 °C": {"ωB97M-V": [-1.0, 2.5, 5.1], "PBE0-D3(BJ)": [0.7, 4.1, 6.2], "r²SCAN-D4": [4.8, 6.6, 6.8], "ωB97M(2)": [0.7, 4.1, 6.2]}}, "(CH3)2NNH2": {"fastest_at_400_°C": "(CH3)2NNH2 → N(CH3)2 + NH2", "log10 of a ceiling on the calculated channels' forward rate per second at 200, 300 and 400 °C": {"ωB97M-V": [-9.6, -4.9, -1.7], "PBE0-D3(BJ)": [-8.5, -4.0, -1.1], "r²SCAN-D4": [-6.3, -2.5, 0.1], "ωB97M(2)": [-10.2, -5.3, -2.0], "CCSD(T)": [-9.4, -4.7, -1.6]}}}}, "simulated_growth": {"about": "Simulated every 25 °C. Growth is the metal's atoms a nm² in the last cycle, and counts from 0.15. It's unlimited, as in chemical vapour deposition, if it's over 30 or if a dose of the precursor by itself still deposits over a quarter as much after 200 to 1,900 s of it, on the shared steps, which lack any traps or routes that this cycle's add. That deposit may then still be changing, by tenfold or more. What one reactant deposits otherwise is named at about that share, and etching is a net loss of the metal. Such rates assume an endless supply of gas. Self-limited growth needn't be saturated, since the cycle may clear the residues that stop a reactant by itself. A window is where growth is self-limited, the metal's share of the deposit is within 9 at.% of the film's, the precursor doesn't go on depositing with its residues, and no foreign solid is named. One is named only if it's favoured at the end of every dose (in unlimited growth, of the precursor's), among the elements and the incomplete set of compounds, nearly all binary, that were calculated. The face also has to hold over one atom a nm² of each of its foreign elements, even if only in whole ligands, so a solid may be favoured within a window too. Of several, the one that gains most for each of its atoms is named, though another may be more stable. Wherever growth passed those tests as self-limited, up to five cycles were also run with the precursor's dose 100 times as long, and likewise with that of any co-reactant with Al or Zn. The precursor's part of a deposit is its metal, and that co-reactant's is all the rest. Unless that part was then under 4.5 atoms a nm², or under 7.5 times the usual growth, whole runs followed with the dose 10 and 100 times as long, and one that swings gives its mean. A rise from one length to the next is steep if each usual dose's length adds over 0.15 atoms a nm², and over a quarter of the usual growth. Growth doesn't count as self-limited where that part passes 45 atoms a nm² (80 for the precursor on a metal, with a co-reactant of Si or B, or with one of Al or Zn where the precursor alone deposits under 0.15) with or after a steep rise, even if it then levels off. Where the hundredfold dose gave under 45, but over 13.5 and over 22.5 times the usual growth, a dose 1,000 times as long was run too, which counts only if its own rise is steep. All those runs start from the clean face, which a longer dose can poison sooner, so a rise can be missed. The amounts are given up to 400 °C, and not for the further runs. All four functionals put every checked deposition from a halide, a carbonyl or RuO4 too far uphill, by about half of its enthalpy's mean size, so a lack of growth, or etching, may be false even where they agree.", "doubt": "On a nitride the model has only some of the states through which a real cycle may run, and the metal has to lose its halogens and organic ligands before it joins the film. That can decide the outcome, so a lack of growth may be false. The precursor's carbon has no sink in the model's main runs, so any that stays shuts the face, and limits the growth by assumption. A lack of deposition by the precursor alone, or a window's upper end, is therefore no sign that it's stable. In the other limit, if its carbon can also become graphite with no barrier, which may be too easy, the precursor alone first goes on depositing at 300 °C in rev-vdW-DF2. Only bare C atoms and chains become graphite, so any other fragments can jam the face, and delay that by over 100 K. Near or below the simulated amounts of C* and N*, DFT's layers rebuild the face or react, so their saturation is unsure, and a real face may go on reacting.", "rev-vdW-DF2": {"outcomes": {"50 to 650 °C": "no growth of Mo2N, with solid C favoured"}, "°C": [100, 150, 200, 250, 300, 350, 400], "Mo in a cycle": [0, 0, 0, 0, 0, 0, 0], "N in a cycle": [0.037, 0, 0, 0, 0, 0, 0], "Mo from the precursor alone, with no sink for its carbon": [0, 0.012, 0, 0, 0, 0, 0], "Mo from the precursor alone, if its residues can form solids, and its carbon graphite, with no barrier": [0, 0.012, 0, 0.0073, 0.94, 3.9, 36], "still_changing_in_the_last_cycle": "50 to 75, 125 and 600 °C", "C left in broken ligands by its first dose": [7.2, 7.5, 10, 11, 9.7, 5.7, 5.8], "at_400_°C_where_the_cycles_give_no_growth": {"left_on_each_nm2": {"C*": 7.8, "N*": 6.8, "C2*": 0.26}}}, "r²SCAN+rVV10": {"outcomes": {"50 to 650 °C": "no growth of Mo2N, with solid C favoured"}, "°C": [100, 150, 200, 250, 300, 350, 400], "Mo in a cycle": [0, 0, 0, 0, 0, 0, 0], "N in a cycle": [0, 0.037, 0, 0, 0, 0, 0], "Mo from the precursor alone, with no sink for its carbon": [0, 0.022, 0, 0, 0, 0, 0], "Mo from the precursor alone, if its residues can form solids, and its carbon graphite, with no barrier": [0, 0.023, 0.0066, 0.056, 0.88, 2.7, 15], "still_changing_in_the_last_cycle": "150 to 175 and 600 °C", "C left in broken ligands by its first dose": [7.3, 7.5, 10, 11, 10, 6.6, 7.6], "at_400_°C_where_the_cycles_give_no_growth": {"left_on_each_nm2": {"C*": 8.2, "N*": 7.1, "C2*": 0.22}}}, "optB88-vdW": {"outcomes": {"50 to 650 °C": "no growth of Mo2N, with solid C favoured"}, "°C": [100, 150, 200, 250, 300, 350, 400], "Mo in a cycle": [0, 0, 0, 0, 0, 0.0089, 0.0058], "N in a cycle": [0, 0, 0, 0, 0, 0.0089, 0.0058], "Mo from the precursor alone, with no sink for its carbon": [0, 0.0095, 0, 0.0067, 0, 0, 0], "Mo from the precursor alone, if its residues can form solids, and its carbon graphite, with no barrier": [0, 0.0095, 0, 0.041, 1.7, 10, 110], "still_changing_in_the_last_cycle": "325 and 375 °C", "C left in broken ligands by its first dose": [7.1, 7.5, 10, 10, 7.4, 6.4, 6.4], "at_400_°C_where_the_cycles_give_no_growth": {"left_on_each_nm2": {"N*": 11, "C2*": 4.5, "C*": 1.3}, "most_limiting_step": "CH3NCH2* → CH3NCH2(g), in the dose and purge of (CH3)2NNH2. Its barrier on the bare face is 2.44 eV. Made ten times faster both ways, it raises the growth a few cycles later from 0.0055 to 0.056, the most of 36 tried that pile up no residue. Over the last 20 of 200 more cycles the mean growth is 0.022 with that haste, and 0.0045 without."}}, "RPBE": {"outcomes": {"50 to 375 °C": "no growth of Mo2N, with solid Mo2C favoured", "400 to 425 °C": "no growth of Mo2N", "450 to 650 °C": "no growth of Mo2N, with solid Mo2C favoured"}, "°C": [100, 150, 200, 250, 300, 350, 400], "Mo in a cycle": [0, 0, 0, 0, 0, 0, 0], "N in a cycle": [0, 0, 0.0056, 0.0071, 0.0081, 0.027, 0], "Mo from the precursor alone, with no sink for its carbon": [0, 0, 0, 0, 0, 0, 0], "Mo from the precursor alone, if its residues can form solids, and its carbon graphite, with no barrier": [0, 0, 0, 0, 0, 0, 0], "still_changing_in_the_last_cycle": "300 and 375 to 400 °C", "C left in broken ligands by its first dose": [0.9, 0.39, 0.2, 0.12, 0.07, 0.043, 0.029], "at_400_°C_where_the_cycles_give_no_growth": {"left_on_each_nm2": {"N*": 11, "C*": 3.6, "CN*": 0.086}, "most_limiting_step": "Mo(N(CH3)2)4* → Mo(N(CH3)2)3* + N(CH3)2*, in the dose and purge of Mo(N(CH3)2)4. Its barrier on the bare face is 0.14 eV. Made ten times faster both ways, it raises the growth a few cycles later from 1.4e-06 to 9.3e-06, the most of 49 tried that pile up no residue. Over the last 20 of 200 more cycles the mean growth is 9.9e-06 with that haste, and 1.5e-06 without."}}, "rev-vdW-DF2, if every adsorbate crowds every other": {"50 to 150 °C": "no growth of Mo2N, with solid C favoured", "175 to 275 °C": "no growth of Mo2N, with solid C favoured; the precursor by itself deposits more if its residues can form Mo2C", "300 to 425 °C": "no growth of Mo2N, with solid C favoured; the precursor by itself deposits more if its residues can form MoC", "450 to 500 °C": "no growth of Mo2N; the precursor by itself deposits more if its residues can form MoC", "525 °C": "self-limited growth, off the film's composition, with solid C favoured; the precursor by itself deposits more if its residues can form MoC", "550 to 650 °C": "self-limited growth, off the film's composition, with solid C favoured"}}, "one_simulated_cycle": {"about": "Cycle 100 of rev-vdW-DF2's simulation at 400 °C, on each nm². Only the largest amounts are given.", "doses": [{"dose": "Mo(N(CH3)2)4", "gases_given_off_less_taken_up": {}, "left_after_its_purge": {"C*": 7.8, "N*": 6.8, "C2*": 0.26}, "change_in_solids": {}}, {"dose": "(CH3)2NNH2", "gases_given_off_less_taken_up": {"H2(g)": 0.078, "(CH3)2NNH2(g)": -0.045, "CH3NCH2(g)": 0.037, "HCN(g)": 0.014, "N2(g)": 0.0094}, "left_after_its_purge": {"C*": 7.8, "N*": 6.8, "C2*": 0.26}, "change_in_solids": {}}], "atoms_still_piling_up_in_each_cycle": {"N": 0.011}}, "simulated_window_up_to_400_°C": {"rev-vdW-DF2": "none", "r²SCAN+rVV10": "none", "optB88-vdW": "none", "RPBE": "none", "agreement": "No functional has one.", "rev-vdW-DF2, if every adsorbate crowds every other": "none"}}